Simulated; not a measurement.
{"formula": "YFePdSi2", "space_group": "I-4m2", "property": "plasma frequency and Fermi velocity", "method": {"name": "r²SCAN", "program": "The DFT code and BoltzTraP2 26.3.1", "known_error": "In our tests on 28 metals, its plasma frequencies missed the measured ones by 13% in the median and were mostly too high, most of all in the magnets Fe and FeSn, at 1.7 and 2.6 times the measured."}, "notes": ["BoltzTraP2 interpolated the bands from 538 irreducible k-points. The sums over the Fermi surface are at 300 K, without spin–orbit coupling, averaged over magnetic domains. The plasma frequency is Drude's, unscreened. All electrons are taken to have one mean free path λ, which isn't calculated. Correlations that make electrons heavier are left out.", "These are the figures of the magnetic order that is given, and can change much with that order.", "The remaining notes are on the crystal's structure and ground state.", "r²SCAN puts the magnetic metals Cr, Fe and Co too low in energy beside many of their compounds, so one that has been made can seem unstable, most of all where that element is among its competing phases.", "r²SCAN can give a metal moments that are too large, or that the real one lacks, and can choose the wrong order."], "values": {"plasma_frequency_eV": 2.69, "rms_fermi_velocity_1e5_m_per_s": 2.64, "resistivity_times_mean_free_path_1e-16_ohm_m2": 19.1, "lowest_plasma_frequency_eV": 2.62, "highest_plasma_frequency_eV": 2.81, "resistivity_times_mean_free_path_along_best_axis_1e-16_ohm_m2": 18.3, "resistivity_times_mean_free_path_along_worst_axis_1e-16_ohm_m2": 19.5}, "structure": {"cell": {"a": 4.083, "c": 9.801}, "sites": [["Y", "2a", 0, 0, 0], ["Fe", "2c", 0, 0.5, 0.25], ["Pd", "2d", 0, 0.5, 0.75], ["Si", "4e", 0, 0, 0.377]], "relaxed_in": "r²SCAN", "starting_structure": "a calculated one from the Open Quantum Materials Database"}, "ground_state": {"method": "r²SCAN", "program": "dft", "energy_above_hull_meV_per_atom": 26, "magnetic_order": "antiferromagnetic"}, "notes_on_the_results": {"notes": ["The plasma frequency is 2.62 eV in the ab plane and 2.81 along c, with a root mean square of 2.69. On their own k-mesh, these sums have 0.65 states per eV and atom at the Fermi level.", "The resistivity times λ is 19.5 × 10⁻¹⁶ Ω m² in the ab plane and 18.3 along c, with a harmonic mean of 19.1."]}, "run_times": {"this_property": ["r²SCAN single point with band energies, 5 runs (10 atoms, 576 k-points, spin-polarised): from 25 s (bands at 84 k-points) to 56 s (bands at 320 k-points) on 16 vCPUs (AMD EPYC), summing to 3.7 min.", "BoltzTraP2, band interpolation and Boltzmann transport, 3 runs (10 atoms, 12 bands): from 5 s (84 irreducible k-points) to 5 s (538 irreducible k-points) on 4 vCPUs (Intel Xeon), summing to 15 s.", "Together these used 60 vCPU-minutes."]}}